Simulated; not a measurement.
{"formula": "K2AgCr2O8·2H2O", "space_group": "P-1", "property": "refractive index and optical absorption", "method": {"name": "r²SCAN by independent particles, moved to HSE06's gap, without excitons, local fields, phonons or spin–orbit coupling", "program": "dft", "known_error": "We have no test on magnets, and in our tests on 54 other crystals with direct gaps over 1.2 eV, it missed the refractive index measured below the gap by 3% on average."}, "notes": ["The onsets share the error of HSE06's gap. We have no test on such magnets, and in our tests on 44 magnetic insulators of 3d metals HSE06 missed the measured gap by 0.7 eV on average.", "The remaining notes are on the crystal's structure and ground state.", "r²SCAN can choose the wrong magnetic order, or give one to a crystal that really has none."], "caution": "Some of these results are doubtful; see the notes after them.", "values": {"refractive_index_at_long_wavelengths": 1.95, "electronic_permittivity": 3.78, "refractive_index_at_589_nm": 2.08, "refractive_index_at_589_nm_by_polarisation": {"at 37° from a": 1.95, "at 11° from c": 2.02, "at 33° from b": 2.27}, "birefringence_at_long_wavelengths": 0.167, "birefringence_at_589_nm": 0.315, "abbe_number": null, "onset_of_direct_absorption_at_1_per_μm_eV": 2.32, "onset_above_band_gap_eV": 0.03, "onset_of_direct_absorption_at_10_per_μm_eV": 2.32, "direct_absorption_at_589_nm_per_μm": 0, "efficiency_of_an_ideal_solar_cell_0.5_μm_thick_by_direct_absorption_percent": 7.6}, "structure": {"cell": {"a": 6.056, "b": 6.191, "c": 7.438, "alpha": 109.07, "beta": 95.82, "gamma": 108}, "sites": [["K", "2i", 0.3596, 0.7001, 0.2396], ["Ag", "1a", 0, 0, 0], ["Cr", "2i", 0.3007, 0.6533, 0.756], ["O", "2i", 0.0752, 0.9743, 0.2829], ["O", "2i", 0.084, 0.682, 0.8767], ["O", "2i", 0.2263, 0.3598, 0.6176], ["O", "2i", 0.337, 0.8187, 0.6255], ["O", "2i", 0.4522, 0.2652, 0.0864], ["H", "2i", 0.0566, 0.1439, 0.6902], ["H", "2i", 0.1233, 0.1331, 0.3944]], "relaxed_in": "r²SCAN", "starting_structure": "a calculated one from the Open Quantum Materials Database"}, "ground_state": {"method": "r²SCAN", "program": "dft", "energy_above_hull_meV_per_atom": 9, "magnetic_order": "antiferromagnetic"}, "notes_on_the_results": {"notes": ["Every transition is moved up by 1.34 eV, which makes the least direct gap 2.32 eV, as in HSE06. The band gap in HSE06 is 2.29 eV, and without phonons nothing is absorbed between the two.", "The transition across r²SCAN's least direct gap is weak: its Kane energy 2|p|²/m is 0.02 eV, as a mean over polarisations. No transition at that point up to 3.0 eV higher has a mean Kane energy of 1 eV. But absorption is strong just above that gap, so the transition across the least direct gap doesn't describe the edge.", "Up to 9 eV, the mean ε₂, smoothed by 0.1 eV, has peaks of 2.8 at 3.4 eV, 4.4 at 5.0 eV, 4.2 at 6.4 eV and 4.4 at 8.2 eV.", "The mean index rises by 0.0330 from 656 to 486 nm, for an Abbe number of 32.9, which doesn't count, since the crystal absorbs at or near those wavelengths.", "Sunlight (AM1.5G) offers 9.1 mA/cm² above the band gap of 2.29 eV, of which a film 500 nm thick on a mirror, with no reflection at its front, absorbs 4.2. With only the radiative loss of a perfect absorber with that gap, a film's efficiency would be 7.6%. That is as uncertain as the absorption near the edge.", "The shift exceeds the gap that it corrects, so the strength of the absorption near the edge is uncertain. Where that absorption is strong, the index is uncertain too, even at long wavelengths. In a magnet one shift for all transitions is crude, and those within an ion's own shell, which colour many such crystals, are missing.", "The remaining notes are on the crystal's structure and ground state.", "Without a U, the gap in r²SCAN of a compound with moments on an open d shell can be several times too narrow."]}, "run_times": {"this_property": ["HSE06 single point with band energies (38 atoms, 18 k-points, bands at 8 k-points, spin-polarised): 2.3 min on 16 vCPUs (Intel Xeon).", "r²SCAN single point with independent-particle optics (38 atoms, 84 k-points, 257 bands, k·p interpolation between the k-points, spin-polarised): 3.6 min on 16 vCPUs (Intel Xeon).", "r²SCAN single point with independent-particle optics (38 atoms, 84 k-points, 1 k-point for the optics, 68 empty bands, spin-polarised): 2.9 min on 16 vCPUs (Intel Xeon).", "Together these used 2.3 vCPU-hours."]}}